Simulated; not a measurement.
{"formula": "Li3UPu2S6", "space_group": "C2/m", "property": "band gap", "method": {"name": "HSE06, without phonons or spin–orbit coupling", "program": "dft", "known_error": "We have no test on such magnets, and in our tests on four magnetic dioxides of actinides HSE06 missed the measured gap by 0.3 eV on average."}, "notes": ["HSE06 with spin–orbit coupling isn't set up here for magnets.", "Spin–orbit coupling, which is left out, splits a partly filled f shell, and may change this gap markedly.", "Coordinates of k are in the reciprocal axes of the conventional cell.", "The remaining notes are on the crystal's structure and ground state.", "A partly filled 5f shell has several states in r²SCAN, and a calculation can end in one that is up to 0.1 eV per atom above the lowest, with another gap and another ranking of the magnetic orders.", "The ground state's moments on uranium and plutonium are the spins alone, without the orbital moments that spin–orbit coupling brings. The real moments on uranium and plutonium, and their order, may be quite different, or they may vanish.", "r²SCAN puts the filled 5f levels of uranium and plutonium too high and the empty ones too low, which can close a gap, and then makes its magnetic order unreliable.", "r²SCAN can give a metal moments that are too large, or that the real one lacks, and can choose the wrong order."], "caution": "Some of these results are doubtful; see the notes after them.", "structure": {"cell": {"a": 6.994, "b": 12.016, "c": 6.586, "beta": 110.7}, "sites": [["Li", "2a", 0, 0, 0], ["Li", "4g", 0, 0.3358, 0], ["U", "2d", 0, 0.5, 0.5], ["Pu", "4h", 0, 0.1671, 0.5], ["S", "4i", 0.2525, 0, 0.7524], ["S", "8j", 0.2493, 0.3351, 0.7534]], "relaxed_in": "r²SCAN", "starting_structure": "a calculated one from the Alexandria database"}, "values": {"band_gap_eV": 0.46, "gap_type": "direct", "valence_top_at": "zone-boundary point k = (0, 1, 0)", "conduction_bottom_at": "zone-boundary point k = (0, 1, 0)", "least_direct_gap_eV": 0.46, "band_gap_with_spin_orbit_eV": null}, "ground_state": {"method": "r²SCAN", "program": "dft", "energy_above_hull_meV_per_atom": 25, "band_gap_eV": 0.0, "band_gap_with_spin_orbit_eV": 0.0, "magnetic_order": "ferromagnetic"}, "notes_on_the_results": {"notes": ["Both edges belong to the majority spin.", "HSE06's state is the lower of two that were found with the d or f orbitals filled differently, by 1 meV per atom.", "The remaining notes are on the crystal's structure and ground state.", "Spin–orbit coupling takes the ground state's density of states at the Fermi level from 0.23 to 0.34 per eV per atom."]}, "run_times": {"this_property": ["HSE06 single point with band energies, 3 runs (12 atoms, 4×4×4 k-mesh, spin-polarised): from 12 min (bands at 2 k-points) to 34 min (bands at 8 k-points) on 16 vCPUs, summing to 76 min.", "PBEsol+U single point, 2 runs (12 atoms, 12 k-points, spin-polarised): 19 to 57 s each on 4 vCPUs (Intel Xeon).", "PBEsol+U search for the lowest filling of the orbitals (12 atoms, 12 k-points, spin-polarised, light settings): 3.9 min on 4 vCPUs (Intel Xeon).", "Together these used 21 vCPU-hours."]}}